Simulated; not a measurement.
{"formula": "SrPtAs", "space_group": "P6_3/mmc", "property": "phonon-limited electrical resistivity", "method": {"name": "Harmonic phonons and their coupling to the electrons by linear response in r²SCAN, without spin–orbit coupling, and then the Boltzmann equation, whose result our own script scales to the converged plasma energy", "program": "dft", "known_error": "In our tests it gave 0.35 to 1.6 times the measured resistivities of 37 compounds, and typically 0.85 times."}, "notes": ["The mesh of phonons stands for a supercell 13 Å wide. The electrons' smearing of 0.4 eV, with which the phonons were calculated, can hide a weak charge-density wave. For the sums over the Fermi surface, the phonons and their coupling were interpolated onto a much denser mesh.", "The resistivity that is given without an axis is the inverse of the conductivity's mean over directions, the mean free path is a mean too, and the plasma energy a root mean square.", "Spin–orbit coupling is left out, which may matter with Pt.", "In our tests on 20 superconductors, λ in r²SCAN was typically 1.5 times the value inferred from experiment.", "The remaining notes are on the crystal's structure and ground state.", "A real form can lie above another if it is made at high pressure or temperature. DFT can also misrank two forms, as r²SCAN puts rutile above anatase, and hcp Co above bcc."], "caution": "Some of these results are doubtful; see the notes after them.", "structure": {"cell": {"a": 4.264, "c": 9.022}, "sites": [["Sr", "2a", 0, 0, 0], ["Pt", "2c", "1/3", "2/3", 0.25], ["As", "2d", "1/3", "2/3", 0.75]], "relaxed_in": "r²SCAN", "starting_structure": "a calculated one from the Materials Project"}, "values": {"resistivity_300K_microohm_cm": 48, "resistivity_by_axis_300K_microohm_cm": {"a": 33, "c": 480}, "resistivity_rise_300K_percent_per_K": 0.34, "resistivity_77K_microohm_cm": 10, "resistivity_of_8nm_wire_along_best_of_three_axes_300K_microohm_cm": 41, "current_weighted_mean_free_path_300K_nm": 3.2, "drude_lifetime_300K_fs": 4.4, "electronic_thermal_conductivity_by_wiedemann_franz_300K_W_per_m_K": 15, "plasma_energy_eV": 4.8, "plasma_energy_by_axis_eV": {"a": 5.8, "c": 1.4}, "root_mean_square_fermi_speed_1e6_m_per_s": 0.57, "states_of_both_spins_at_fermi_level_per_eV_per_atom": 0.64, "electron_phonon_coupling_lambda": 0.8, "transport_electron_phonon_coupling": 0.97, "phonon_energy_below_which_half_of_the_transport_coupling_lies_meV": 8.6, "phonon_energy_below_which_half_of_the_resistivity_at_77K_lies_meV": 8.5}, "ground_state": {"method": "r²SCAN", "program": "dft", "energy_above_hull_meV_per_atom": 15, "magnetic_order": "none"}, "notes_on_the_results": {"notes": ["In μΩ cm, the resistivity is 1207 times the transport coupling, λ_tr, over the square of the plasma energy in eV, times 0.98 for how fully 300 K excites the phonons, and times 0.96 for the rest: the current favours the states that scatter least, and the bands change within kT of the Fermi level. The rise with temperature and the value at 77 K are by Ziman's formula, which at 77 K lay 10 to 80% above the full Boltzmann equation in our tests.", "The wire is a square one along a, the best of three directions at right angles, whose walls scatter every electron diffusely. Wires in other directions may differ: in our two tests on cubic metals, they gave up to 7% more in NiAl, and about twice as much in ReO₃.", "The mean free path isn't scaled to the converged plasma energy, and its convergence with the mesh for the Fermi surface wasn't checked. With an eighth of the points on the mesh for the Fermi surface, the resistivity comes out within 1%, and the wire's differs by under 1%. The full mesh's density of states is within 3% of the converged one. The phonons' own mesh wasn't refined. At q = (0.5, 0, 0) and q = (0.5, 0, 0.5) in the reciprocal axes of the cell that is given, where a distortion would double the primitive cell, the phonons are merely interpolated, so an instability there could be missed.", "The remaining notes are on the crystal's structure and ground state.", "The crystal lies 15 meV per atom above another structure of this formula, one from Alexandria in space group I4_1md."]}, "run_times": {"this_property": ["r²SCAN single point, 2 runs (6 atoms): 5 s (81 k-points) and 19 s (864 k-points) on 4 vCPUs.", "r²SCAN relaxation (6 atoms, 324 k-points, 2 steps): 9 s on 4 vCPUs (AMD EPYC).", "r²SCAN DFPT electron–phonon coupling with its ground state, Boltzmann resistivity and Eliashberg equations (6 atoms, 486 k-points, 18-point q-mesh, 9,216-point fine k- and q-mesh): 6.7 min on 60 vCPUs (Intel Xeon).", "Together these used 6.8 vCPU-hours."]}}